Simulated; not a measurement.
{"formula": "BeZnGe2As4", "space_group": "I-42m", "property": "relaxed structure and formation energy", "method": {"name": "r²SCAN", "program": "dft", "known_error": "On compounds other than oxides and halides in our tests, it missed measured formation enthalpies by 0.06 eV per atom and volumes by 1.6% on average. Its competing phases and elements may have used any of our builds. Put on one zero, their energies agreed within 0.13 meV per atom in nine of ten, but about one magnetic run in fifty ended in another state."}, "notes": ["A learned potential took the relaxation's first steps, and DFT finished it. No distortion of lower symmetry was looked for, except any that an order of spins or orbitals brings, so the crystal may be unstable against one.", "The hull is built from a list of measured and predicted phases of these elements, in the same method. Most of those were relaxed by a learned potential and then loosely by DFT, which in a few left the potential's cell as it was.", "The formation energy is relative to hcp Be, hcp Zn, diamond Ge and black As (not its usual form).", "Our list of phases has no other structure of this formula, so none was compared."], "caution": "Some of these results are doubtful; see the notes after them.", "structure": {"cell": {"a": 5.536, "c": 10.987}, "sites": [["Be", "2a", 0, 0, 0], ["Zn", "2b", 0, 0, 0.5], ["Ge", "4d", 0, 0.5, 0.25], ["As", "8i", 0.2367, 0.2367, 0.1157]], "relaxed_in": "r²SCAN", "before_relaxation": {"source": "a calculated one from the Alexandria database", "space_group": "I-42m", "cell": {"a": 5.611, "c": 11.073}, "sites": [["Be", "2a", 0, 0, 0], ["Zn", "2b", 0, 0, 0.5], ["Ge", "4d", 0, 0.5, 0.25], ["As", "8i", 0.2354, 0.2354, 0.1146]]}}, "values": {"formation_energy_eV_per_atom": -0.222, "energy_above_hull_meV_per_atom": 15, "cohesive_energy_eV_per_atom": 3.29, "band_gap_eV": 0.09, "gap_is_direct": false, "least_direct_gap_eV": 0.35, "density_g_per_cm3": 5.12, "volume_Å3_per_atom": 21.05, "magnetic_order": "none", "dimensions_of_bonding": 3, "is_polar": false, "nearest_neighbours_Å": {"Be–As": 2.25, "Zn–As": 2.42, "Ge–As": 2.45}, "neighbours": {"Be": "4 As at 2.25 Å [BeAs₄ tetrahedron]", "Zn": "4 As at 2.42 Å [ZnAs₄ tetrahedron, angles 106 to 117°]", "Ge": "4 As at 2.45 Å [GeAs₄ tetrahedron]", "As": "1 Be at 2.25 Å, 1 Zn at 2.42 Å and 2 Ge at 2.45 Å"}, "shortest_distances_of_other_pairs_Å": {"Be–Ge": 3.9, "Zn–Ge": 3.9, "Be–Zn": 3.91, "Ge–Ge": 3.91}, "lowest_mixture_of_other_formulas": [{"formula": "BeGeAs2", "space_group": "I-42d", "share_of_atoms": 0.5, "formation_energy_eV_per_atom": -0.244, "structure_is_from": "the Materials Project"}, {"formula": "ZnGeAs2", "space_group": "I-42d", "share_of_atoms": 0.5, "formation_energy_eV_per_atom": -0.229, "structure_is_from": "the Materials Project"}], "energy_above_that_mixture_meV_per_atom": 15}, "notes_on_the_results": {"notes": ["With a gap as narrow as this crystal's, r²SCAN can put the wrong valley lowest, as it does in Ge.", "Through its 4 As, Be shares corners with 4 Zn and 8 Ge. Through its 4 As, Zn shares corners with 4 Be and 8 Ge. Through its 4 As, Ge shares corners with 4 Be, 4 Zn and 4 Ge (Ge–As–Ge 106°).", "No moments survive from a start with parallel spins.", "The band gap is indirect, from Γ to the zone-boundary point k = (0.5, 0.5, 0). The least direct gap lies at Γ. Here k is in the reciprocal axes of the conventional cell.", "In r²SCAN, a gap as narrow as this crystal's is often half the real one, or less."]}, "run_times": {"relaxation_and_ground_state": ["The learned potential PET-MAD, first guess at the structure, which DFT may not use (8 atoms): 10 s on 4 vCPUs (AMD EPYC).", "r²SCAN single point, 5 runs (8 atoms): from 4 s (200 k-points, light settings) to 23 s (600 k-points) on 4 vCPUs, summing to 58 s.", "r²SCAN relaxation (8 atoms, 147 k-points, 5 steps): 16 s on 4 vCPUs (Intel Xeon 6975P-C).", "r²SCAN single point with band energies, 3 runs (8 atoms, 245 k-points): from 6 s (bands at 7 k-points) to 24 s (bands at 114 k-points) on 4 vCPUs, summing to 36 s.", "Together these used 8.0 vCPU-minutes."]}}